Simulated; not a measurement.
{"formula": "RbIrIO6", "space_group": "P312", "property": "relaxed structure and formation energy", "method": {"name": "r²SCAN", "program": "The DFT code, and the DFT code for spin–orbit coupling, in r²SCAN's locally collinear form", "known_error": "On oxides and halides in our tests, it missed measured formation enthalpies by 0.07 eV per atom and volumes by 1% on average. Its competing phases and elements may have used any of our builds. Put on one zero, their energies agreed within 0.13 meV per atom in nine of ten, but about one magnetic run in fifty ended in another state."}, "notes": ["A learned potential took the relaxation's first steps, and DFT finished it. No distortion of lower symmetry was looked for, except any that an order of spins or orbitals brings, so the crystal may be unstable against one.", "The values with spin–orbit coupling rest on a further run, with no atom moved and the spins started along c. All the others leave it out.", "The hull is built from a list of measured and predicted phases of these elements, in the same method. Most of those were relaxed by a learned potential and then loosely by DFT, which in a few left the potential's cell as it was.", "In our tests the cohesive energies of 22 transition metals missed by 0.4 eV per atom on average, and a compound carries its elements' errors in proportion.", "The formation energy is relative to bcc Rb, fcc Ir, solid I₂ and O₂ molecules.", "Our list of phases has no other structure of this formula, so none was compared.", "The magnetic orders were compared without spin–orbit coupling, which is strong on Ir, and can change which is lowest.", "r²SCAN can choose the wrong magnetic order, or give one to a crystal that really has none."], "caution": "Some of these results are doubtful; see the notes after them.", "values": {"formation_energy_eV_per_atom": -0.816, "energy_above_hull_meV_per_atom": 62, "cohesive_energy_eV_per_atom": 3.72, "band_gap_eV": 0.41, "gap_is_direct": false, "least_direct_gap_eV": 0.47, "density_g_per_cm3": 5.52, "volume_Å3_per_atom": 16.72, "magnetic_order": "ferromagnetic", "kind_of_order_is_decided_in_this_method": false, "net_moment_μB_per_formula_unit": 1.0, "formation_energy_with_spin_orbit_eV_per_atom": -0.817, "band_gap_with_spin_orbit_eV": 0.39, "dimensions_of_bonding": 3, "is_polar": false, "nearest_neighbours_Å": {"I–O": 1.93, "Ir–O": 1.99, "Rb–O": 2.88}, "neighbours": {"Rb": "6 O at 2.88 Å", "Ir": "6 O at 1.99 Å [IrO₆ octahedron, angles 78 to 96°]", "I": "6 O at 1.93 Å [IO₆ octahedron, angles 81 to 96°]", "O": "1 I at 1.93 Å, 1 Ir at 1.99 Å (I–O–Ir 100°) and 1 Rb at 2.88 Å"}, "lowest_mixture_of_other_formulas": [{"formula": "RbIO3", "space_group": "R3m", "share_of_atoms": 0.556, "formation_energy_eV_per_atom": -1.006, "structure_is_from": "the Materials Project"}, {"formula": "IrO2", "space_group": "P4_2/mnm", "share_of_atoms": 0.333, "formation_energy_eV_per_atom": -0.949, "structure_is_from": "the Materials Project"}, {"formula": "O2", "space_group": "C2/m", "share_of_atoms": 0.111, "formation_energy_eV_per_atom": -0.028, "structure_is_from": "the Materials Project"}], "energy_above_that_mixture_meV_per_atom": 62}, "structure": {"cell": {"a": 5.224, "c": 6.368}, "sites": [["Rb", "1a", 0, 0, 0], ["Ir", "1d", "1/3", "2/3", 0.5], ["I", "1f", "2/3", "1/3", 0.5], ["O", "6l", 0.3793, 0.0085, 0.6687]], "relaxed_in": "r²SCAN", "before_relaxation": {"source": "a calculated one, made by putting other elements into a structure from the Materials Project or the Crystallography Open Database and relaxing it with the learned potential PET-OMat", "space_group": "P312", "cell": {"a": 5.302, "c": 6.486}, "sites": [["Rb", "1a", 0, 0, 0], ["Ir", "1d", "1/3", "2/3", 0.5], ["I", "1f", "2/3", "1/3", 0.5], ["O", "6l", 0.3732, 0.0008, 0.6675]]}}, "notes_on_the_results": {"notes": ["Another state ties with parallel spins, which are shown by convention.", "Through its 6 O, Ir shares edges with 3 I. Through its 6 O, I shares edges with 3 Ir. That count leaves out Rb.", "The magnetic order is undecided, since the lowest states are too close to rank with confidence.", "A distortion to a lower symmetry strains the crystal by up to 1.8% and shifts atoms by up to 0.06 Å, which is averaged out in the structure that is given. Before that averaging, Ir has 6 O (2 at 1.94, 2 at 2.01 and 2 at 2.03 Å).", "The band gap is indirect, from M to Γ. Both edges of the gap belong to the minority spin. The least direct gap within one spin lies at M.", "Spin–orbit coupling changes the gap by at most a third, and on average narrows the direct gaps by under a third of the least one, so the bands are taken not to be inverted by it.", "Without a U, the gap in r²SCAN of a compound with moments on an open d shell can be several times too narrow.", "The two runs' gaps are 0.39 eV with the coupling and 0.43 eV without it. The gap with the coupling is given as it stands, so its difference from the ground state's own gap includes the change of PAW data. The spins' common axis was held where it started, and another may be lower in energy.", "With spin–orbit coupling, Ir's spin density can point many ways within each atom, and r²SCAN has no unique form for that. The run with it takes the locally collinear form, which follows the spin's direction at each point. The gap and Ir's spin can depend strongly on that choice, and on the code. The projected form, which is the DFT code's default and takes only the spin along one axis, tends to give narrower gaps, and the multicollinear form wider ones. None is known to be the most accurate. We haven't tested this form's energies or densities of states against another code."]}, "run_times": {"relaxation_and_ground_state": ["The learned potential PET-MAD, first guess at the structure, which DFT may not use (9 atoms): 15 s on 4 vCPUs (AMD EPYC).", "r²SCAN single point, 10 runs: from 10 s (9 atoms, 192 k-points, light settings) to 28 s (9 atoms, 150 k-points, spin-polarised, light settings) on 4 vCPUs, summing to 2.7 min.", "r²SCAN single point, 11 runs (spin-polarised): from 8 s (18 atoms, 72 k-points, light settings) to 31 s (18 atoms, 120 k-points) on 16 vCPUs (Intel Xeon), summing to 3.0 min.", "r²SCAN relaxation, 3 runs (spin-polarised): from 27 s (9 atoms, 294 k-points, 6 steps) to 44 s (9 atoms, 240 k-points, 12 steps) on 16 vCPUs (Intel Xeon), summing to 1.9 min.", "r²SCAN single point with band energies, 2 runs (9 atoms, 240 k-points, spin-polarised): 13 s (bands at 10 k-points) and 39 s (bands at 215 k-points) on 16 vCPUs (Intel Xeon).", "r²SCAN single point with band energies (9 atoms, 81 k-points, bands at 12 k-points, spin-polarised): 40 s on 4 vCPUs (Intel Xeon).", "r²SCAN+SOC single point with band energies (9 atoms, 81 k-points, bands at 12 k-points, with a search for the band edges over many further k-points): 5.8 min on 4 vCPUs (Intel Xeon).", "Together these used 2.2 vCPU-hours."]}}